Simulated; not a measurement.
{"formula": "MgPt2Si2", "space_group": "C2/m", "property": "Bader charges", "method": {"name": "r²SCAN, with Bader's analysis of the density", "program": "our DFT code", "known_error": "In our tests on over 100 crystals, our DFT code's and VASP's mean charges of an element differed by 0.01 e in the median, and by about 0.3 e at most, in perchlorates, where our DFT code's match a calculation with all the electrons."}, "notes": ["A Bader charge is not an oxidation state: in a salt it's usually smaller, and in an alloy it also counts how the atoms share the space.", "Our own script averages the atoms' charges, and gives any maximum of the density on a bond between two like atoms of a non-metal or metalloid to those atoms.", "Electrons between the atoms, as in an electride, count as an atom's unless the density has a maximum there.", "The values leave out spin–orbit coupling."], "values": {"mean_charges_e": {"Mg": 1.64, "Pt": -1.57, "Si": 0.75}, "mean_basin_volumes_Å3": {"Mg": 6.4, "Pt": 24.6, "Si": 13.4}}, "structure": {"cell": {"a": 5.49, "b": 6.85, "c": 4.81, "beta": 114.37}, "sites": [["Mg", "2a", 0, 0, 0], ["Pt", "4h", 0, 0.2088, 0.5], ["Si", "4i", 0.3946, 0, 0.7254]], "relaxed_in": "r²SCAN", "starting_structure": "a calculated one from the Alexandria database"}, "ground_state": {"method": "r²SCAN", "program": "our DFT code", "energy_above_hull_meV_per_atom": 43, "magnetic_order": "none"}, "run_times": {"this_property": ["Our DFT code, r²SCAN single point with Bader charges (5 atoms, 1,089 k-points): 22 s on 4 vCPUs (AMD EPYC)."]}}